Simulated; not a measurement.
{"formula": "Sc5As2", "space_group": "C2/c", "property": "magnetic ground state among collinear orders", "method": {"name": "r²SCAN", "program": "dft", "known_error": "On metals with no moment on V to Ni or in an f shell in our tests, it told rightly whether a magnet has a net moment or is an antiferromagnet in 4 of 7, gave moments to 7 of 18 that have no magnetic order, and made weak magnets' moments several times too large. Its competing phases and elements may have used any of our builds. Put on one zero, their energies agreed within 0.13 meV per atom in nine of ten, but about one magnetic run in fifty ended in another state."}, "notes": ["The moments are spins alone, and a site's is that within a sphere whose radius is about 0.4 of its atom's shortest bond.", "A label such as Sc1 counts that element's sites, in the structure's order.", "The polarisation is averaged over about 0.1 eV."], "caution": "Some of these results are doubtful; see the notes after them.", "values": {"magnetic_order": "ferromagnetic", "kind_of_order_is_decided_in_this_method": false, "net_moment_μB_per_formula_unit": 1.45, "magnetisation_T": 0.11, "site_moments_μB": {"Sc1": 0.15, "Sc2": 0.09, "Sc3": 0.23}, "spin_polarisation_at_fermi_level_percent": 4, "list_of_orders": [{"order": "parallel spins", "energy_meV_per_magnetic_atom": 0}, {"order": "no moments", "energy_meV_per_magnetic_atom": 9.3}]}, "structure": {"cell": {"a": 14.564, "b": 5.88, "c": 7.055, "beta": 97.15}, "sites": [["Sc", "4e", 0, 0.1271, 0.25], ["Sc", "8f", 0.0927, 0.3928, 0.9266], ["Sc", "8f", 0.2259, 0.0926, 0.3162], ["As", "8f", 0.1051, 0.1781, 0.5872]], "relaxed_in": "r²SCAN", "starting_structure": "a calculated one from the Alexandria database"}, "ground_state": {"method": "r²SCAN", "program": "dft", "energy_above_hull_meV_per_atom": 38}, "notes_on_the_results": {"notes": ["By their coarse meshes of k-points, the list's energies can be several meV off.", "The magnetic order is undecided, since a rougher run with opposed spins, which are slight within the atomic spheres, ended near or below parallel spins and wasn't followed up. The values are for the lowest of the other states. DFT often gives a metal weak moments that the real one lacks, so this one's may not be real.", "No state is clearly lower than this one, of those found from 19 collinear starts. The list's distances and energies, per magnetic atom, are from rougher runs with fewer k-points, on the structure relaxed from parallel spins. With the two compared states relaxed and with the full k-points, the best other state lies 6.7 meV per magnetic atom higher. One rougher run, whose opposed spins are slight within the atomic spheres, ended 3.1 meV per magnetic atom above parallel spins, and isn't counted among the other states. So parallel spins may lead by less or not at all. The atoms that count as magnetic here are 3/5 of the Sc."]}}